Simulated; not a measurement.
{"formula": "BaSe2", "space_group": "C2/c", "property": "effective masses", "method": {"name": "r²SCAN+rVV10 without spin–orbit coupling or phonons, as the bare bands' conductivity masses, averaged over each edge's carriers at 300 K", "program": "The DFT code and BoltzTraP2 26.3.1", "known_error": "In our tests against HSE06 with spin–orbit coupling, r²SCAN's mean masses were 8% off for the electrons of 12 semiconductors and 13% off for the holes of nine, which were mostly too light."}, "notes": ["A carrier's mass is the harmonic mean over directions.", "The distance to the next band is the least at one k-point, among the states within 0.1 eV of the edge.", "Coordinates of k are in the reciprocal axes of the conventional cell."], "caution": "The crystal's structure or ground state is in some doubt; see the notes after the results.", "values": {"electron_mass_mₑ": 0.3, "electron_masses_by_direction_mₑ": {"along a": 0.13, "along b": 0.46, "normal to the ab plane": 5.4}, "electron_density_of_states_mass_mₑ": 0.81, "effective_density_of_conduction_states_at_300_K_per_cm3": 1.8e+19, "conduction_bottom_at": "zone-boundary point k = (1, 0, 0)", "distance_to_the_next_conduction_band_eV": 0.16, "hole_mass_mₑ": 1.6, "hole_masses_by_direction_mₑ": {"at 2° from a": 0.81, "along b": 2.0, "at 2° from the normal to the ab plane": 7.9}, "hole_density_of_states_mass_mₑ": 3.9, "effective_density_of_valence_states_at_300_K_per_cm3": 1.9e+20, "valence_top_at": "zone-boundary point k = (0.5, 0.5, −0.5)", "distance_to_the_next_valence_band_eV": 0.18}, "structure": {"cell": {"a": 9.774, "b": 4.917, "c": 9.314, "beta": 117.89}, "sites": [["Ba", "4e", 0, 0.128, 0.25], ["Se", "8f", 0.1567, 0.3711, 0.0271]], "relaxed_in": "r²SCAN+rVV10", "starting_structure": "a measured one from the Crystallography Open Database"}, "ground_state": {"method": "r²SCAN+rVV10", "program": "dft", "energy_above_hull_meV_per_atom": 11, "magnetic_order": "none"}, "notes_on_the_results": {"notes": ["The remaining notes are on the crystal's structure and ground state.", "Only estimates put some other structures of this formula higher, so one may still be lower. They rest partly on a stored DFT result in the DFT code's r²SCAN, shifted by a fit to the scale of the DFT code's r²SCAN+rVV10, and partly on a structure that a learned potential relaxed, and DFT didn't.", "At its size, the gap in r²SCAN+rVV10 is typically 20 to 40% too narrow, by our tests, and can be under half the real one."]}, "run_times": {"this_property": ["r²SCAN+rVV10 single point with band energies, 3 runs (6 atoms, 60 k-points): from 18 s (bands at 275 k-points) to 68 s (bands at 291 k-points) on 4 vCPUs, summing to 1.8 min.", "r²SCAN+rVV10 single point with band energies, 2 runs (6 atoms, 60 k-points, bands at 320 k-points): 8 to 9 s each on 16 vCPUs (AMD EPYC).", "BoltzTraP2, band interpolation and Boltzmann transport (6 atoms, 4 bands, 616 irreducible k-points): 6 s on 4 vCPUs (AMD EPYC).", "Together these used 12 vCPU-minutes."]}}